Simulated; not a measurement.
{"formula": "PbGe(BO3)2", "space_group": "R-3", "property": "refractive index and optical absorption", "method": {"name": "r²SCAN with spin–orbit coupling, by independent particles, with the shift that would give HSE06's gap without the coupling, and without excitons, local fields or phonons", "program": "dft", "known_error": "In our tests it missed 15 measured gaps of compounds of Tl, Pb or Bi by 0.4 eV on average, mostly too low, and eight refractive indices were 4% too high."}, "notes": ["Each transition is smeared by 0.1 eV, which limits how well an onset is placed.", "The remaining notes are on the crystal's structure and ground state.", "The gap in r²SCAN is typically 20 to 30% too narrow, by our tests.", "With spin–orbit coupling a gap in r²SCAN is usually too narrow, so it needn't be nearer the real one than the gap without."], "values": {"refractive_index_at_long_wavelengths": 1.92, "electronic_permittivity": 3.7, "refractive_index_at_589_nm": 1.96, "refractive_index_at_589_nm_by_polarisation": {"across c": 1.98, "along c": 1.93}, "birefringence_at_long_wavelengths": 0.048, "birefringence_at_589_nm": 0.053, "abbe_number": 35, "onset_of_direct_absorption_at_1_per_μm_eV": 5.47, "onset_above_band_gap_eV": 0.22, "onset_of_direct_absorption_at_10_per_μm_eV": 5.47, "direct_absorption_at_589_nm_per_μm": 0, "efficiency_of_an_ideal_solar_cell_0.5_μm_thick_by_direct_absorption_percent": 0.0}, "structure": {"cell": {"a": 4.8, "c": 16.592}, "sites": [["Pb", "3a", 0, 0, 0], ["Ge", "3b", 0, 0, 0.5], ["B", "6c", 0, 0, 0.2284], ["O", "18f", 0.0202, 0.4186, 0.8997]], "relaxed_in": "r²SCAN", "starting_structure": "a calculated one, made by putting other elements into a structure from the Materials Project or the Crystallography Open Database and relaxing it with the learned potential PET-OMat"}, "ground_state": {"method": "r²SCAN", "program": "dft", "energy_above_hull_meV_per_atom": 26, "magnetic_order": "none"}, "notes_on_the_results": {"notes": ["Every transition is moved up by 0.95 eV, which without the coupling would make the least direct gap 6.04 eV, as in HSE06. The coupling narrows r²SCAN's least direct gap by 0.57 eV, to 4.52 eV, which the shift makes 5.47 eV. It narrows r²SCAN's band gap by 0.20 eV, and the same change turns the 5.44 eV in HSE06 into 5.24 eV.", "Up to 12 eV, the mean ε₂, smoothed by 0.1 eV, has peaks of 4.9 at 5.7 eV, 3.6 at 6.8 eV and 4.3 at 9.0 eV.", "Without the coupling, by the same functional and shift, absorption would reach 1 per μm at 6.04 eV, which is 0.60 eV above its band gap of 5.44 eV; the index at 589 nm would be 1.94; the Abbe number would be 40.0; a film's efficiency would be 0.0%."]}, "run_times": {"this_property": ["r²SCAN single point, 2 runs (10 atoms): 6 s (98 k-points) and 12 s (432 k-points) on 4 vCPUs (Intel Xeon).", "HSE06 single point with band energies (10 atoms, 4×4×4 k-mesh, bands at 5 k-points): 24 s on 16 vCPUs (Intel Xeon).", "r²SCAN+SOC single point with band energies (10 atoms, 98 k-points, with a search for the band edges over many further k-points): 7 s on 16 vCPUs (Intel Xeon).", "r²SCAN+SOC single point with independent-particle optics (10 atoms, 196 k-points, 12,544-point k-mesh for the optics, 124 bands): 18 min on 16 vCPUs (Intel Xeon).", "r²SCAN single point with independent-particle optics (10 atoms, 196 k-points, 12,544-point k-mesh for the optics, 62 bands): 2.1 min on 16 vCPUs (Intel Xeon).", "r²SCAN single point with independent-particle optics (10 atoms, 196 k-points, 62 bands, k·p interpolation between the k-points): 34 s on 4 vCPUs (Intel Xeon).", "Together these used 5.4 vCPU-hours."]}}